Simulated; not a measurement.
{"formula": "Na2Ag2PaTe4", "space_group": "C2/m", "property": "band gap", "method": {"name": "HSE06, without phonons or spin–orbit coupling", "program": "dft", "known_error": "We have no test on such magnets, and in our tests on four magnetic dioxides of actinides HSE06 missed the measured gap by 0.3 eV on average."}, "notes": ["Whether the gap is direct is judged in the zone of the magnetic cell, which is twice as large as the crystal's primitive cell and folds its bands.", "Spin–orbit coupling, which is left out, splits a partly filled f shell, and may change this gap markedly.", "The remaining notes are on the crystal's structure and ground state.", "Few compounds of Pa have been made, so a missing competing phase is likelier than usual.", "A partly filled 5f shell has several states in r²SCAN, and a calculation can end in one that is up to 0.1 eV per atom above the lowest, with another gap and another ranking of the magnetic orders.", "r²SCAN+rVV10 can choose the wrong magnetic order, or give one to a crystal that really has none."], "caution": "The crystal's structure or ground state is in some doubt; see the notes after the results.", "structure": {"cell": {"a": 15.883, "b": 4.419, "c": 8.164, "beta": 115.02}, "sites": [["Na", "4i", 0.1337, 0, 0.5703], ["Ag", "4i", 0.3118, 0, 0.002], ["Pa", "2a", 0, 0, 0], ["Te", "4i", 0.2126, 0, 0.2338], ["Te", "4i", 0.5034, 0, 0.7368]], "relaxed_in": "r²SCAN+rVV10", "starting_structure": "a calculated one from the Alexandria database"}, "values": {"band_gap_eV": 1.15, "gap_type": "direct", "least_direct_gap_eV": 1.15, "band_gap_with_spin_orbit_eV": null}, "ground_state": {"method": "r²SCAN+rVV10", "program": "dft", "energy_above_hull_meV_per_atom": 7, "band_gap_eV": 0.68, "band_gap_with_spin_orbit_eV": 0.51, "magnetic_order": "antiferromagnetic"}, "notes_on_the_results": {"notes": ["HSE06 with spin–orbit coupling isn't set up here for magnets. The change that the coupling makes in r²SCAN+rVV10 would leave a gap of 0.98 eV, but what it does to this partly filled shell there needn't hold in HSE06.", "The remaining notes are on the crystal's structure and ground state.", "The ground state's moments on protactinium are the spins alone, without the orbital moments that spin–orbit coupling brings. The real moments on protactinium, and their order, may be quite different, or they may vanish.", "The ground state's band edges weren't searched for again with spin–orbit coupling, so its gap with that may be too wide."]}, "run_times": {"this_property": ["HSE06 single point with band energies, 2 runs (18 atoms, 18 k-points, bands at 7 k-points, spin-polarised): 11 to 13 min each on 32 vCPUs (Intel Xeon).", "PBEsol+U single point, 2 runs (18 atoms, 8 k-points, spin-polarised): 27 s to 11 min each on 4 vCPUs (Intel Xeon).", "PBEsol+U search for the lowest filling of the orbitals (18 atoms, 8 k-points, spin-polarised, light settings): 4.6 min on 4 vCPUs (Intel Xeon).", "Together these used 14 vCPU-hours."]}}